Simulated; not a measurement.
{"formula": "InGaSe3", "space_group": "P6_1", "property": "spin–orbit splittings at the band edges", "method": {"name": "r²SCAN with spin–orbit coupling", "program": "dft", "known_error": "In our tests on 11 semiconductors with no atom heavier than tellurium, r²SCAN's split-off energies were typically 5% under the measured ones (in Carrier and Wei, arXiv:cond-mat/0403409), while its gaps are usually too narrow, and its spin splittings have had only one test against measurement (Sakano et al., arXiv:1205.3005)."}, "notes": ["The bands, and so the gap, were made self-consistent with spin–orbit coupling, with no atom moved.", "The remaining notes are on the crystal's structure and ground state.", "The gap in r²SCAN+rVV10 is typically 20 to 30% too narrow, by our tests."], "caution": "Some of these results are doubtful; see the notes after them.", "values": {"r²SCAN_gap_without_the_coupling_eV": 1.9, "r²SCAN_gap_with_the_coupling_eV": 1.82, "valence_top_at": "Γ", "conduction_bottom_at": "Γ", "valence_spin_splitting_meV": 0, "valence_spin_splitting_coefficient_α_eV_Å": 0.07, "conduction_spin_splitting_meV": 0, "conduction_spin_splitting_coefficient_α_eV_Å": 0.05}, "structure": {"cell": {"a": 6.997, "c": 18.781}, "sites": [["In", "6a", 0.0072, 0.3345, 0], ["Ga", "6a", 0.0134, 0.3285, 0.6382], ["Se", "6a", 0.0194, 0.7208, 0.0091], ["Se", "6a", 0.0241, 0.6469, 0.3498], ["Se", "6a", 0.0527, 0.3694, 0.1515]], "relaxed_in": "r²SCAN+rVV10", "starting_structure": "a calculated one from the Materials Project"}, "ground_state": {"method": "r²SCAN+rVV10", "program": "dft", "energy_above_hull_meV_per_atom": 0, "magnetic_order": "none"}, "notes_on_the_results": {"notes": ["Without the coupling, the valence edge at Γ has three levels within 109 meV. With it, the second pair of levels there lies 73 meV lower than the first, and the third 201 meV lower. The closest fit to one threefold level has a split-off energy of 145 meV. That doesn't count as a value, since without the coupling another level lies only 88 meV beyond them, and may be among those pairs.", "Without the coupling, the conduction edge isn't a threefold level that lies clear of the other bands, so it gets no split-off energy.", "Spins at the valence edge: the band's two branches lie within 1 meV of each other. Near Γ they part by 2αk, with a linear coefficient α of 0.07 eV Å across [0 0 1] and under 0.05 along it. The spins mix Rashba's pattern with a radial one. Their component along any one axis makes up at most 43% of their squared length, with each direction of k weighted by its splitting squared. Rashba's pattern makes up 15% of the spins' squared length, with the same weights.", "Spins at the conduction edge: the band's two branches lie within 1 meV of each other. Near Γ they part by 2αk, with a linear coefficient α of 0.05 eV Å along [0 0 1] and under 0.05 across it. The spins point towards the point or away from it, in a radial pattern, one way where k lies along [0 0 1] and the other way where it lies across that. Their component along any one axis makes up at most 68% of their squared length, with each direction of k weighted by its splitting squared. Rashba's pattern makes up 12% of the spins' squared length, with the same weights."]}, "run_times": {"this_property": ["r²SCAN single point, 2 runs (30 atoms): 64 s (54 k-points) and 2.7 min (32 k-points) on 4 vCPUs.", "r²SCAN single point with band energies, 2 runs (30 atoms, 32 k-points): 20 s (bands at 4 k-points) and 55 s (bands at 30 k-points) on 16 vCPUs (AMD EPYC).", "r²SCAN+SOC single point with band energies (30 atoms, 32 k-points, with a search for the band edges over many further k-points): 3.0 min on 16 vCPUs (AMD EPYC).", "Together these used 84 vCPU-minutes."]}}